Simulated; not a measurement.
{"material": "amorphous SiO₂/largely crystalline HfO₂ with an oxide layer of Al, at 3.6×10¹⁴ cations/cm²", "family": "thinner and thicker dipole layers between amorphous silica and largely crystalline hafnia", "design": {"dopant": "Al", "codopant": null, "share": 50, "cations": 4}, "added_cations_1e14_per_cm2": {"Al": 3.63}, "method": "Learned potentials made this structure. NEP89 quenched the two films, and PET-MAD relaxed them, and then, with every mass set to 25 u, melted the middle of the stack at 5000 K, held it at 3200 K for 4.5 ps, cooled it to 1400 K in 9 ps and then to 100 K, and relaxed it. r²SCAN at 500 eV (PAW, Γ point, dipole correction) then relaxed it for up to 12 steps, towards 0.12 eV/Å. Atoms tagged 0 stayed where the potentials put them, and those tagged 2 moved as one body. The undoped stacks' and crystalline oxides' values were calculated beforehand in the DFT code, with the same PAW files. A threshold shift is the vacuum step of a blank, which is the same stack with a layer of HfO₂, less this stack's. The blank's layer has as many cations as this one. What HSE06 adds to the blank is taken from a blank with eight. No cell was tested for whether bonds still join the silica to the hafnia.", "check_against_measurements": "At this dose the method failed its check. With La, Al and Y, mean shifts from the blank were 0.165 V off, where predicting no shift gives 0.166, though the three came out in the measured order. From the stack with no layer, which wasn't the check's zero, they were 0.05 V off. The measured values were interpolated or scaled from other doses, and the other elements and quantities are unchecked at this one. Measured with Al alone, in other stacks: +40 mV for each 10¹⁴/cm² (Suarez-Segovia et al., IEEE Electron Device Letters), and +0.12 V for 0.56 nm of its oxide (Zheng et al., IEEE Transactions on Electron Devices, 2022).", "limits": "There is no silicon channel, gate metal or fixed charge, and the layer was put at the interface by hand. The potentials have no explicit long-range electrostatics. PET-MAD's energies favour large dipoles more than r²SCAN's do, so it probably exaggerates differences between layers. The slab's free faces can set its gap. The melt's height is fixed by an assumed volume for each oxide, which the added thickness mostly repeats.", "note": "This is one small glass. Its step scatters from glass to glass by 0.6 to 1.2 V, depending on the layer, so only the mean of many is a prediction. A state's shares are as the DFT code divides it among the atoms, and another division would give other shares.", "zero_of_the_shifts": "The blank only adds HfO₂ to HfO₂, which should shift nothing, yet its vacuum step lies 0.21 ± 0.05 V from that of the stack with no layer, for an unknown cause. So the zero of these shifts is unsure by about that much, and those from the blank were mostly more negative than the measured ones.", "threshold_shift_of_all_cells_V": {"mean": 0.254, "standard_error": 0.081, "cells": 128, "mean_from_the_stack_with_no_layer": 0.468}, "r2SCAN": {"vacuum_step_hafnia_less_silica_eV": -2.097, "slab_gap_eV": 4.253, "highest_filled_state_shares": {"Si": 0.01, "O": 0.96, "Hf": 0.02, "Al": 0.01}, "lowest_empty_state_shares": {"Si": 0.0, "O": 0.39, "Hf": 0.6, "Al": 0.0}, "threshold_shift_V": 0.776, "largest_force_left_eV_per_angstrom": 0.172, "dopants": {"Al": {"effective_coordination_number": 4.07, "oxygen_bond_angstrom": 1.794, "share_of_its_oxygens_on_Si": 0.29, "share_of_its_oxygens_on_Hf": 0.76}}, "Si_O_Si_bridges": 43, "oxygens_on_one_Si": 10, "O_O_bonds": 0}, "structure_from_the_learned_potentials": {"cell_angstrom": [10.5, 10.5, 28.0], "elements": "Si Si O O O O Si Si O Si Si Si O O Si O O O O O Si Si Si O Si Si O O Si Si O Si O O O O O Si Si O O O O O O O O O O O Si O Si O O O Si O O O Si O O O O O O O O Si Si O O O O O Hf Hf Hf O O O Hf O O O O O Hf O Hf O Hf O O O O Hf O O Hf O Hf Hf Hf O O Hf Hf O Hf O O O O O Hf O O O O O Hf Hf Hf O Hf O Hf O O O O O O Hf O O O O O Hf O Hf O O Al Al O O O Al O Al", "tags": "1110111010001000001010101001111100010000111001100100101001011110011001011121111112121222212121211222122211121122221211122121211222111122222211211111111111", "positions_angstrom": [[2.413, 7.808, 14.627], [8.191, 1.004, 9.414], [1.827, 5.718, 9.787], [2.651, 1.291, 7.443], [9.368, 2.325, 17.582], [7.767, 10.299, 12.236], [4.307, 7.965, 12.082], [8.625, 1.405, 6.334], [7.986, 7.731, 12.939], [2.862, 2.906, 7.374], [1.826, 6.92, 8.727], [10.411, 3.842, 6.284], [3.434, 7.859, 13.406], [6.499, 3.457, 7.607], [7.624, 4.631, 7.651], [4.256, 3.054, 6.452], [7.015, 5.874, 6.827], [8.949, 10.359, 5.911], [5.244, 9.231, 12.252], [7.37, 8.236, 5.786], [0.12, 0.034, 11.212], [3.783, 0.12, 7.481], [2.403, 4.242, 10.131], [3.461, 9.398, 6.45], [8.369, 8.845, 11.826], [7.291, 8.768, 8.992], [8.755, 1.414, 7.977], [8.84, 5.475, 13.964], [9.021, 3.988, 13.368], [7.54, 3.912, 10.504], [8.278, 3.007, 14.485], [4.9, 4.959, 11.865], [2.096, 7.242, 5.58], [6.136, 8.044, 8.102], [7.091, 1.838, 5.848], [2.451, 2.454, 13.049], [9.135, 4.276, 7.197], [0.604, 6.722, 6.068], [6.324, 7.329, 6.638], [3.176, 3.6, 8.832], [0.224, 1.258, 12.262], [9.989, 9.122, 11.756], [7.578, 2.336, 10.1], [7.843, 4.937, 9.215], [9.776, 2.42, 5.702], [7.713, 8.211, 10.453], [1.467, 8.416, 9.199], [1.421, 3.504, 6.867], [3.222, 7.095, 7.903], [8.472, 4.032, 11.826], [3.409, 7.758, 6.425], [8.639, 8.682, 8.033], [7.93, 6.774, 14.234], [4.869, 7.239, 5.916], [3.367, 8.232, 10.815], [10.0, 7.893, 5.803], [8.78, 8.806, 6.384], [1.678, 10.394, 10.71], [7.026, 10.352, 9.24], [6.054, 4.26, 11.023], [1.046, 2.66, 12.343], [4.766, 4.36, 13.402], [1.278, 3.297, 10.825], [5.224, 0.85, 7.256], [3.758, 9.966, 8.942], [0.091, 3.63, 13.243], [3.508, 4.516, 11.248], [0.204, 5.249, 5.447], [0.657, 6.54, 7.685], [2.6, 9.328, 9.919], [5.748, 2.313, 6.735], [9.553, 0.481, 10.091], [4.14, 2.204, 17.975], [3.469, 3.462, 15.49], [8.062, 2.541, 22.547], [6.491, 2.673, 18.896], [5.117, 4.181, 18.37], [5.577, 0.838, 18.382], [5.129, 7.952, 18.352], [6.886, 7.702, 17.231], [3.101, 7.821, 18.073], [2.812, 6.046, 22.541], [2.36, 6.117, 17.31], [0.004, 2.544, 22.49], [1.711, 0.808, 17.079], [8.064, 6.04, 22.542], [2.805, 9.545, 22.545], [10.457, 7.797, 20.534], [9.208, 7.793, 22.12], [0.888, 7.821, 14.123], [6.622, 9.541, 21.02], [1.032, 2.586, 18.875], [9.209, 0.79, 22.122], [1.064, 6.033, 18.933], [7.735, 4.288, 20.731], [8.693, 7.58, 15.449], [9.697, 9.859, 15.935], [3.956, 0.792, 22.12], [5.208, 0.791, 20.536], [7.737, 0.789, 20.734], [2.396, 2.784, 17.13], [5.208, 7.79, 20.533], [3.956, 7.794, 22.117], [3.958, 4.293, 22.122], [0.021, 0.75, 18.269], [6.416, 9.527, 18.938], [9.095, 6.328, 18.643], [1.372, 6.046, 21.014], [10.292, 7.919, 18.533], [0.635, 7.468, 16.791], [6.622, 6.04, 21.019], [7.736, 7.792, 20.732], [5.208, 4.291, 20.537], [10.459, 0.792, 20.534], [1.261, 9.525, 18.801], [0.005, 6.045, 22.487], [4.844, 5.287, 15.297], [4.29, 9.89, 17.738], [7.025, 0.921, 16.903], [2.486, 7.796, 20.726], [2.487, 0.795, 20.729], [6.663, 9.573, 14.998], [6.621, 2.538, 21.02], [7.743, 2.838, 16.385], [1.369, 9.546, 21.015], [9.16, 9.59, 18.387], [7.827, 9.463, 16.56], [10.5, 9.546, 22.49], [1.372, 2.544, 21.017], [2.811, 2.545, 22.546], [8.385, 4.623, 17.137], [6.431, 6.309, 14.692], [2.9, 6.329, 15.292], [6.343, 5.873, 18.919], [5.247, 9.541, 22.488], [9.209, 4.289, 22.118], [5.253, 2.541, 22.494], [5.254, 6.045, 22.493], [8.057, 9.541, 22.553], [2.487, 4.294, 20.731], [3.135, 4.427, 18.188], [10.164, 4.348, 18.325], [10.458, 4.29, 20.532], [6.17, 10.492, 13.381], [5.138, 1.59, 13.776], [0.978, 4.375, 16.861], [10.34, 8.298, 15.396], [7.637, 6.154, 17.714], [2.597, 9.004, 15.689], [4.62, 6.079, 17.17], [5.097, 6.556, 11.896], [3.897, 2.777, 13.883], [5.963, 3.944, 16.452], [2.573, 9.553, 17.364]]}, "structure_after_r2SCAN": {"cell_angstrom": [10.5, 10.5, 28.0], "elements": "Si Si O O O O Si Si O Si Si Si O O Si O O O O O Si Si Si O Si Si O O Si Si O Si O O O O O Si Si O O O O O O O O O O O Si O Si O O O Si O O O Si O O O O O O O O Si Si O O O O O Hf Hf Hf O O O Hf O O O O O Hf O Hf O Hf O O O O Hf O O Hf O Hf Hf Hf O O Hf Hf O Hf O O O O O Hf O O O O O Hf Hf Hf O Hf O Hf O O O O O O Hf O O O O O Hf O Hf O O Al Al O O O Al O Al", "tags": "1110111010001000001010101001111100010000111001100100101001011110011001011121111112121222212121211222122211121122221211122121211222111122222211211111111111", "positions_angstrom": [[2.761, 8.205, 14.679], [8.122, 1.074, 9.411], [1.871, 5.74, 9.808], [2.651, 1.291, 7.443], [9.768, 2.731, 17.594], [7.887, 10.462, 12.206], [4.411, 8.274, 12.052], [8.625, 1.405, 6.334], [8.202, 7.995, 13.033], [2.862, 2.906, 7.374], [1.826, 6.92, 8.727], [10.411, 3.842, 6.284], [3.887, 8.41, 13.562], [6.499, 3.457, 7.607], [7.624, 4.631, 7.651], [4.256, 3.054, 6.452], [7.015, 5.874, 6.827], [8.949, 10.359, 5.911], [5.439, 9.476, 11.922], [7.37, 8.236, 5.786], [0.15, 0.224, 11.166], [3.783, 0.12, 7.481], [2.517, 4.294, 10.143], [3.461, 9.398, 6.45], [8.474, 8.996, 11.792], [7.291, 8.768, 8.992], [8.755, 1.414, 7.977], [8.947, 5.583, 13.528], [9.202, 4.029, 13.235], [7.602, 3.92, 10.506], [8.504, 3.227, 14.506], [5.012, 5.199, 11.854], [2.096, 7.242, 5.58], [6.136, 8.044, 8.102], [7.091, 1.838, 5.848], [2.63, 2.563, 13.163], [9.135, 4.276, 7.197], [0.604, 6.722, 6.068], [6.324, 7.329, 6.638], [3.176, 3.6, 8.832], [0.414, 1.318, 12.326], [10.084, 9.266, 11.64], [7.373, 2.382, 10.024], [7.843, 4.937, 9.215], [9.776, 2.42, 5.702], [7.774, 8.275, 10.478], [1.482, 8.413, 9.214], [1.421, 3.504, 6.867], [3.222, 7.095, 7.903], [8.697, 3.781, 11.704], [3.409, 7.758, 6.425], [8.639, 8.682, 8.033], [8.188, 6.842, 14.15], [4.869, 7.239, 5.916], [3.207, 8.473, 11.024], [10.0, 7.893, 5.803], [8.78, 8.806, 6.384], [1.622, 10.603, 10.473], [7.026, 10.352, 9.24], [6.307, 4.532, 11.233], [1.239, 2.718, 12.41], [4.827, 4.666, 13.403], [1.468, 3.333, 10.902], [5.224, 0.85, 7.256], [3.758, 9.966, 8.942], [0.282, 3.726, 13.257], [3.73, 4.605, 11.136], [0.204, 5.249, 5.447], [0.657, 6.54, 7.685], [2.549, 9.419, 9.903], [5.748, 2.313, 6.735], [9.497, 0.773, 10.189], [4.508, 2.657, 18.087], [3.814, 3.723, 15.508], [8.475, 3.013, 22.549], [6.917, 3.113, 18.89], [5.54, 4.658, 18.385], [5.947, 1.282, 18.398], [5.545, 8.376, 18.348], [7.252, 8.177, 17.156], [3.52, 8.249, 18.122], [3.225, 6.518, 22.543], [2.755, 6.564, 17.331], [0.417, 3.016, 22.492], [2.078, 1.238, 17.126], [8.477, 6.512, 22.544], [3.218, 10.017, 22.546], [10.87, 8.268, 20.535], [9.622, 8.265, 22.122], [1.266, 8.084, 14.117], [7.035, 10.013, 21.022], [1.436, 3.078, 18.907], [9.622, 1.262, 22.124], [1.455, 6.506, 18.944], [8.148, 4.759, 20.732], [9.051, 7.296, 15.469], [9.722, 9.852, 15.49], [4.369, 1.264, 22.122], [5.621, 1.263, 20.537], [8.15, 1.26, 20.736], [2.79, 3.208, 17.194], [5.621, 8.262, 20.535], [4.369, 8.266, 22.119], [4.371, 4.765, 22.123], [0.432, 1.247, 18.354], [6.824, 9.975, 18.942], [9.479, 6.818, 18.572], [1.785, 6.518, 21.016], [10.673, 8.403, 18.503], [0.964, 7.845, 16.78], [7.035, 6.512, 21.021], [8.149, 8.264, 20.734], [5.621, 4.763, 20.539], [10.872, 1.264, 20.536], [1.675, 9.961, 18.832], [0.418, 6.517, 22.489], [5.102, 5.55, 15.296], [4.678, 10.337, 17.752], [7.348, 1.342, 16.869], [2.899, 8.268, 20.728], [2.9, 1.267, 20.73], [6.765, 9.895, 14.952], [7.034, 3.01, 21.022], [8.096, 3.227, 16.432], [1.782, 10.017, 21.016], [9.638, 10.114, 18.149], [8.042, 9.928, 16.414], [10.913, 10.017, 22.491], [1.786, 3.016, 21.018], [3.224, 3.017, 22.548], [8.754, 5.007, 17.171], [6.679, 6.472, 14.622], [3.249, 6.702, 15.307], [6.787, 6.373, 18.873], [5.66, 10.013, 22.489], [9.622, 4.761, 22.119], [5.666, 3.013, 22.496], [5.668, 6.517, 22.495], [8.47, 10.013, 22.554], [2.9, 4.766, 20.732], [3.548, 4.884, 18.194], [10.546, 4.835, 18.322], [10.872, 4.762, 20.533], [6.245, 10.668, 13.252], [5.377, 1.874, 13.62], [1.376, 4.822, 16.889], [10.526, 8.32, 15.291], [8.073, 6.635, 17.541], [2.916, 9.377, 15.764], [5.018, 6.49, 17.146], [5.077, 6.805, 11.842], [4.112, 3.022, 13.866], [6.3, 4.291, 16.473], [2.958, 9.986, 17.4]]}, "run_times": ["melt and quench of 2 cells with the learned potential PET-MAD, 64 runs (154 atoms): 1,910 to 7,190 s each on 4 vCPUs (AMD EPYC, Intel Xeon).", "r²SCAN relaxation, 128 runs (154 atoms): 103 to 840 s each on 16 vCPUs (AMD EPYC, Intel Xeon).", "HSE06 single point, 4 runs (154 atoms): 361 to 595 s each on 16 vCPUs (AMD EPYC)."]}